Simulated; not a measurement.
{"formula": "Zr", "space_group": "P6_3/mmc", "property": "a calculation that gave no result", "of": "relaxed structure and ground state", "method": {"name": "AM05", "program": "VASP 6.6.1", "in_general": "The crystal is relaxed with density functional theory in VASP, a plane-wave PAW code, using AM05, a GGA functional, with spin. DFT starts from a learned potential's guess (PET-MAD or PET-OMat) where that lies near the starting structure, and from the starting structure too where the guess goes far. A few collinear magnetic orders are tried wherever a moment survives, and the relaxation keeps the starting symmetry unless such an order lowers it. All this is at 0 K, for perfectly ordered crystals, without zero-point energy, spin–orbit coupling, a Hubbard U or long-range dispersion forces. VASP gives the energies, forces and stresses, and our own optimiser moves the atoms and the cell, with the stress corrected for the finite cutoff."}, "notes": ["Its times may leave out other runs that it had begun."], "structure": {"relaxed_in": null, "starting_structure": "a measured one from the Crystallography Open Database", "before_relaxation": {"space_group": "P6_3/mmc", "cell": {"a": 3.232, "c": 5.147}, "sites": [["Zr", "2c", "1/3", "2/3", 0.25]]}}, "notes_on_the_results": {"notes": ["The electrons did not reach self-consistency."]}, "run_times": {"this_calculation": ["VASP, AM05 single point (2 atoms, 144 k-points, spin-polarised, light settings): 14 s on 16 vCPUs (AMD EPYC).", "The learned potential PET-OMat, finite-difference Hessian to precondition DFT's relaxation (2 atoms): 12 s on 4 vCPUs (AMD EPYC).", "VASP, AM05 relaxation, with its SCF unconverged, 2 runs (2 atoms, 1,152 k-points): 4.3 to 6.0 min each on 16 vCPUs (AMD EPYC).", "VASP, check of an input that wasn't run, unfinished: 1 s on 16 vCPUs (Intel Xeon).", "Together these used 2.8 vCPU-hours."]}}